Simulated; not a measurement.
{"formula": "YZrCo2", "space_group": "P4/mmm", "property": "magnetic ground state among collinear orders", "method": {"name": "r²SCAN", "program": "dft", "known_error": "On metals of V to Ni other than oxides and halides in our tests, it told rightly whether a magnet has a net moment or is an antiferromagnet in 82 of 96, made strong magnets' net moments 14% too large on average, and gave moments to 13 of 22 that have no magnetic order. Its competing phases and elements may have used any of our builds. Put on one zero, their energies agreed within 0.13 meV per atom in nine of ten, but about one magnetic run in fifty ended in another state."}, "notes": ["The moments are spins alone, and a site's is that within a sphere whose radius is about 0.4 of its atom's shortest bond.", "Plain r²SCAN's moments in the antiferromagnetic metals that we tested were about right where the measured ones are large, but 1 to 2 μB too high where those are about 2 μB or less. Plain r²SCAN also gives moments, small or large, to many metals that have no magnetic order."], "caution": "Some of these results are doubtful; see the notes after them.", "structure": {"cell": {"a": 3.262, "c": 6.738}, "sites": [["Y", "1a", 0, 0, 0], ["Zr", "1b", 0, 0, 0.5], ["Co", "2h", 0.5, 0.5, 0.2826]], "relaxed_in": "r²SCAN", "starting_structure": "a calculated one from the Alexandria database"}, "values": {"magnetic_order": "antiferromagnetic", "kind_of_order_is_decided_in_this_method": true, "net_moment_μB_per_formula_unit": 0.0, "site_moments_μB": {"Y": [0.17, -0.17], "Co": [1.46, -1.46]}, "list_of_orders": [{"order": "parallel spins", "energy_meV_per_magnetic_atom": 0}, {"order": "the ground state's order (spins opposed in all of the Co–Co pairs at 2.95 Å, none at 3.28 Å and none at 3.70 Å)", "energy_meV_per_magnetic_atom": 4.6}, {"order": "spins opposed in none of the Co–Co pairs at 2.95 Å, half at 3.28 Å and none at 3.70 Å", "energy_meV_per_magnetic_atom": 69}, {"order": "spins opposed in all of the Co–Co pairs at 2.95 Å, none at 3.28 Å and all at 3.70 Å", "energy_meV_per_magnetic_atom": 74}]}, "ground_state": {"method": "r²SCAN", "program": "dft", "energy_above_hull_meV_per_atom": 0}, "notes_on_the_results": {"notes": ["By their coarse meshes of k-points, the list's energies can be several meV off.", "Spins are opposed in all of the Co–Co pairs at 2.93 Å and in none at 3.26 Å. The spins form (001) layers 2.9 to 3.8 Å apart, two up and two down.", "This is the lowest state found from 14 collinear starts. The list's distances and energies, per Co, are from rougher runs with fewer k-points, on the structure relaxed from parallel spins. With the two compared states relaxed and with the full k-points, this state lies 4.6 meV per Co below parallel spins. The list leaves out further states, from +84 up."]}}